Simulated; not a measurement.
{"formula": "Ag6SnBi", "space_group": "P-6m2", "property": "optical response and colour of a metal", "method": {"name": "r²SCAN", "program": "dft", "known_error": "In our tests on 21 metals, its reflectance near 633 nm missed the measured one by 4 percentage points in the median, but by 19 to 28 in copper, TiN and AuAl₂, and in an earlier test by 38 in VN."}, "notes": ["The spectrum is that of independent particles, without local fields or spin–orbit coupling. The free electrons' damping isn't calculated, but taken as 0.1 eV. The transitions between bands are smeared by 0.1 eV, and their lifetimes, which would smooth peaks and dips, are left out.", "A reflectance is a flat surface's at normal incidence, and the colour is that of its mirror reflection in daylight. They and ε are means over polarisations. The film is free-standing and has that mean ε, and the sunlight is AM1.5G. The sphere is far smaller than the wavelength, and a value for a range is a mean over photon energy.", "r²SCAN puts the filled d bands of Ag too high, so any transitions from them begin too low, in a true metal by some tenths of an eV.", "The lowest plasmon is taken as the first energy at which ε₁ rises through zero with an ε₂ under 2, or under 5 if that zero is sharp. The strongest peak of energy loss can lie far higher. Over 8 eV ε₁ often grazes zero, so the plasmon can be many eV wide, and another zero could have counted. Its energy hasn't been tested against measurement.", "The remaining notes are on the crystal's structure and ground state.", "r²SCAN puts grey tin, the reference for Sn, about 0.1 eV per atom too far below white tin, the metal (against the real difference in Mehl et al., arXiv:2010.07168). So a metal's formation energy can be about 0.1 eV too high for each Sn atom, as our fit to measured intermetallics also finds, with a wide scatter. That changes its energy above the hull only where elemental Sn is a competing phase."], "values": {"unscreened_plasma_energy_of_free_electrons_eV": 5.43, "least_unscreened_plasma_energy_over_polarisations_eV": 5.38, "polarisation_of_plasmon_and_onset": "none, as they are those of the mean ε", "lowest_plasmon_eV": 10.52, "interband_onset_eV": null, "reflectance_percent": {"450 nm": 67, "550 nm": 65, "633 nm": 68, "650 nm": 69}, "permittivity_at_633_nm": {"ε1": -12, "ε2": 17}, "interband_ε2": {"0.5 eV": 74, "0.75 eV": 60, "1 eV": 57, "1.25 eV": 50, "1.5 eV": 28, "2 eV": 16, "3 eV": 8.7, "5 eV": 4.3}, "plasmonic_quality_−ε1/ε2_at_633_nm": 0.71, "colour_CIELAB": {"L*": 85, "a*": 1, "b*": 0, "C*": 1}, "sunlight_absorbed_by_an_opaque_piece_percent": 28, "daylight_through_a_10_nm_film_percent": 24, "width_of_hyperbolic_range_eV": 0.0, "absorption_of_a_small_sphere_in_water_um2_per_um3": {"400 to 700 nm": 18, "700 to 1350 nm": 2.9}, "mean_interband_ε2_from_800_to_2500_nm": 52}, "structure": {"cell": {"a": 6.142, "c": 4.828}, "sites": [["Ag", "3j", 0.5101, 0.4899, 0], ["Ag", "3k", 0.8295, 0.1705, 0.5], ["Sn", "1a", 0, 0, 0], ["Bi", "1d", "1/3", "2/3", 0.5]], "relaxed_in": "r²SCAN", "starting_structure": "a calculated one from the Alexandria database"}, "ground_state": {"method": "r²SCAN", "program": "dft", "energy_above_hull_meV_per_atom": 57, "magnetic_order": "none"}, "notes_on_the_results": {"notes": ["The free electrons' plasma energy is 5.43 eV (5.4 across c and 5.5 along c). With the transitions between bands, the lowest plasmon lies at 10.52 eV, where the mean ε₁ rises through zero and ε₂, with the free electrons' part, is 1.5.", "The mean ε₂ of the transitions between bands is already over 1 at 0.3 eV, the lowest energy that is looked at, so no onset is given. A clear window, in which it stays under 1 just above the plasmon, is looked for only where the plasmon lies under 5 eV.", "At 633 nm, depending on the polarisation, it reflects 65% across c and 74% along c, a contrast of 9 points.", "The absorption of a small sphere of it in water has no strong, clear peak between 0.5 and 5 eV, but rises to 120 μm² per μm³ by 5 eV. The sphere's plasmon needs ε₁ near −3.5 and a small ε₂."]}, "run_times": {"this_property": ["r²SCAN single point with independent-particle optics (8 atoms, 441 k-points, 119 bands, k·p interpolation between the k-points): 2.4 min on 4 vCPUs (Intel Xeon)."]}}